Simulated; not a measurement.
{"formula": "LaRuIrP2", "space_group": "P4/nmm", "property": "Bader charges", "method": {"name": "r²SCAN, with Bader's analysis of the density", "program": "our DFT code", "known_error": "In our tests on over 100 crystals, our DFT code's and VASP's mean charges of an element differed by 0.01 e in the median, and by about 0.3 e at most, in perchlorates, where our DFT code's match a calculation with all the electrons."}, "notes": ["Sites are numbered by element in the order of the structure's list, and are given only where an element's atoms differ by 0.05 e or more.", "A Bader charge is not an oxidation state: in a salt it's usually smaller, and in an alloy it also counts how the atoms share the space.", "Our own script averages the atoms' charges, and gives any maximum of the density on a bond between two like atoms of a non-metal or metalloid to those atoms.", "Electrons between the atoms, as in an electride, count as an atom's unless the density has a maximum there.", "The values leave out spin–orbit coupling."], "values": {"mean_charges_e": {"La": 1.59, "Ru": -0.2, "Ir": -0.7, "P": -0.35}, "charges_of_unlike_sites_e": {"P1": -0.18, "P2": -0.52}, "mean_basin_volumes_Å3": {"La": 19.2, "Ru": 17.0, "Ir": 18.9, "P": 14.9}}, "structure": {"origin_choice": 2, "cell": {"a": 4.23, "c": 9.491}, "sites": [["La", "2c", 0.25, 0.25, 0.2603], ["Ru", "2a", 0.75, 0.25, 0], ["Ir", "2c", 0.25, 0.25, 0.6115], ["P", "2b", 0.75, 0.25, 0.5], ["P", "2c", 0.25, 0.25, 0.8766]], "relaxed_in": "r²SCAN", "starting_structure": "a calculated one from the Open Quantum Materials Database"}, "ground_state": {"method": "r²SCAN", "program": "our DFT code", "energy_above_hull_meV_per_atom": 0, "magnetic_order": "none"}, "run_times": {"this_property": ["Our DFT code, r²SCAN single point with Bader charges (10 atoms, 576 k-points): 22 s on 4 vCPUs (AMD EPYC)."]}}